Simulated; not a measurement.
{"formula": "Na2Li2ZrO4", "space_group": "C2/m", "property": "spin–orbit splittings at the band edges", "method": {"name": "r²SCAN with spin–orbit coupling", "program": "dft", "known_error": "In our tests on 11 semiconductors with no atom heavier than tellurium, r²SCAN's split-off energies were typically 5% under the measured ones (in Carrier and Wei, arXiv:cond-mat/0403409), while its gaps are usually too narrow, and its spin splittings have had only one test against measurement (Sakano et al., arXiv:1205.3005)."}, "notes": ["The bands, and so the gap, were made self-consistent with spin–orbit coupling, with no atom moved.", "The crystal has an inversion, which with time reversal keeps every level twofold, so no band's spins are split.", "The remaining notes are on the crystal's structure and ground state.", "The gap in r²SCAN is typically 20 to 30% too narrow, by our tests."], "values": {"r²SCAN_gap_without_the_coupling_eV": 4.05, "r²SCAN_gap_with_the_coupling_eV": 4.05, "valence_top_at": "Γ", "conduction_bottom_at": "Γ", "valence_spin_splitting_meV": 0, "valence_spin_splitting_coefficient_α_eV_Å": 0, "conduction_spin_splitting_meV": 0, "conduction_spin_splitting_coefficient_α_eV_Å": 0}, "structure": {"cell": {"a": 10.953, "b": 3.225, "c": 7.765, "beta": 127.8}, "sites": [["Na", "4i", 0.1743, 0, 0.7812], ["Li", "4i", 0.3428, 0, 0.6162], ["Zr", "2a", 0, 0, 0], ["O", "4i", 0.2158, 0, 0.3043], ["O", "4i", 0.4376, 0, 0.1148]], "relaxed_in": "r²SCAN", "starting_structure": "a calculated one from the Alexandria database"}, "ground_state": {"method": "r²SCAN", "program": "dft", "energy_above_hull_meV_per_atom": 30, "magnetic_order": "none"}, "notes_on_the_results": {"notes": ["Without the coupling, neither edge is a threefold level that lies clear of the other bands, so no split-off energy is given."]}, "run_times": {"this_property": ["r²SCAN+SOC single point with band energies (9 atoms, 108 k-points, with a search for the band edges over many further k-points): 13 s on 16 vCPUs (Intel Xeon)."]}}